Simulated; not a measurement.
{"formula": "NaAgMoO4", "space_group": "Pnma", "property": "large polarons", "method": {"name": "r²SCAN, by Fröhlich's model and Feynman's solution of it, from the band masses, the Born charges and the vibrations at Γ", "program": "dft", "known_error": "In our tests on six simple semiconductors and halides, the electrons' coupling lay within 20% of the value that follows from measurements in five (listed by Devreese, arXiv:cond-mat/0004497) and was half of it in CuCl (whose measured phonon we took from memory), and holes, edges of d or f bands and compounds of Pb, Bi or Po weren't tested."}, "notes": ["Masses are in electron masses, at the polar phonons' energy from each band edge, and α is the Fröhlich coupling. The model leaves out short-range forces, which can trap a carrier whatever its α.", "Here k is in the reciprocal vectors of the cell that is given.", "The remaining notes are on the crystal's structure and ground state.", "r²SCAN puts Cu's and Ag's filled d levels too high, so such a compound's gap is typically 0.8 to 1.5 eV too narrow, and can close."], "values": {"electron_frohlich_coupling": 3.16, "electron_polaron_binding_meV": 118, "electron_polaron_mass_m_e": 1.7, "hole_frohlich_coupling": 6.04, "hole_polaron_binding_meV": null, "hole_polaron_mass_m_e": null, "mean_longitudinal_polar_phonon_meV": 36}, "structure": {"cell": {"a": 10.315, "b": 7.08, "c": 5.582}, "sites": [["Na", "4a", 0, 0, 0], ["Ag", "4c", 0.1355, 0.25, 0.4987], ["Mo", "4c", 0.3165, 0.25, 0.0143], ["O", "4c", 0.1458, 0.25, 0.0706], ["O", "4c", 0.3561, 0.25, 0.7057], ["O", "8d", 0.1163, 0.5471, 0.6515]], "relaxed_in": "r²SCAN", "starting_structure": "a calculated one from the Open Quantum Materials Database"}, "ground_state": {"method": "r²SCAN", "program": "dft", "energy_above_hull_meV_per_atom": 3, "magnetic_order": "none"}, "notes_on_the_results": {"notes": ["ε∞ is 3.59 and ε₀ is 8.20, and 1/ε∞ − 1/ε₀, as a mean over directions, is 0.157. The longitudinal polar modes that screen most lie between 12 and 111 meV. One mean stands for them only roughly.", "Electrons, at Γ: the conductivity mass is 0.86, and α uses ⟨√m⟩² = 0.87. Summed over the polar modes, α is 3.16, and with a mean phonon of 36 meV the length √(ħ/2mω) is 11.1 Å. The polaron is bound by 118 meV, and its mass is 1.7.", "Holes, at the zone-boundary point k = (0, 0.5, 0.5): the conductivity mass is 2.5, and α uses ⟨√m⟩² = 3.0, over 2 bands. Summed over the polar modes, α is 6.04, and with a mean phonon of 35 meV the length √(ħ/2mω) is 6.0 Å. The polaron is bound by 238 meV, and its mass is 48. With the band's anisotropy, the coupling is taken to add to the polaron's mass as α = 7.37 would in a round band. The bands' mixing, which is left out, would make the polaron heavier. By direction and band, the masses run from about 1.2 to 7.7 or more, so one mass stands for them only roughly. The polaron's binding and mass count as no value, since so strongly coupled a carrier may well trap itself and hop, which a large polaron's model doesn't describe."]}, "run_times": {"this_property": ["r²SCAN DFPT Γ-point phonons, permittivity and Born charges with their ground state (28 atoms, 36 k-points, further k-points of its own for the field's response): 2.6 min on 16 vCPUs (Intel Xeon).", "r²SCAN single point with band energies, 2 runs (28 atoms, 24 k-points, bands at 56 k-points): 14 to 23 s each on 16 vCPUs (Intel Xeon).", "Together these used 52 vCPU-minutes."]}}